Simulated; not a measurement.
{"formula": "ScSe", "space_group": "Fm-3m", "property": "surface energy and work function", "of": {"face": "(1 1 0)", "termination": "half a plane of ScSe, with ScSe at 1.93 Å beneath it as cut"}, "method": {"name": "r²SCAN on a slab", "program": "dft", "known_error": "In our r²SCAN tests, work functions were 0.2 eV too low on average and up to 0.7 (37 faces of 16 crystals), and five elements' mean surface energies within 21% of measurement; compounds' are untested."}, "notes": ["The surface stress is rough: in our test on one face of a metal, it went from 0.8 to 1.9 N/m with the mesh and the thickness.", "The cut leaves half of one plane on each side, and a face that ends in a whole plane can have very different values.", "The cut breaks 19.0 Sc–Se (2.73 Å) bonds per nm², for the two new faces together.", "The slab is bare and stoichiometric. A learned potential (PET-OMat) chose its cut and starting positions, from which r²SCAN relaxed it. A reconstruction may have been missed, and no other thickness was tried.", "The remaining notes are on the crystal's structure and ground state.", "A real form can lie above another if it is made at high pressure or temperature. DFT can also misrank two forms, as r²SCAN puts rutile above anatase, and hcp Co above bcc."], "caution": "The crystal's structure or ground state is in some doubt; see the notes after the results.", "structure": {"cell": {"a": 5.46}, "sites": [["Sc", "4a", 0, 0, 0], ["Se", "4b", 0.5, 0.5, 0.5]], "relaxed_in": "r²SCAN", "starting_structure": "a measured one from the Crystallography Open Database", "slab": {"atoms": 32, "thickness_A": 15.4, "surface_cell": {"a": 5.46, "b": 7.72, "gamma": 90.0}}}, "values": {"surface_energy_J_per_m2": 0.73, "work_function_eV": 2.87, "tensile_surface_stress_averaged_over_directions_N_per_m": 1.1, "outer_atoms_move_out_from_slab_middle_A": {"Sc": -0.42, "Se": 0.14}}, "ground_state": {"method": "r²SCAN", "program": "dft", "energy_above_hull_meV_per_atom": 33, "magnetic_order": "none"}, "notes_on_the_results": {"notes": ["Another cut of this face gives 0.89 J/m².", "The remaining notes are on the crystal's structure and ground state.", "The crystal lies 33 meV per atom above another structure of this formula, one built by analogy with a form of ScTe, in space group P6_3/mmc."]}, "run_times": {"this_property": ["The learned potential PET-OMat, screening and relaxations of candidate slabs, 3 runs (at most 112 atoms): from 18 s (1 face) to 31 s (7 faces) on 16 vCPUs (AMD EPYC), summing to 70 s.", "r²SCAN relaxation in a fixed cell, 5 runs (cell with vacuum): from 17 s (12 atoms, 100 k-points, 5 steps) to 4.2 min (32 atoms, 35 k-points, 6 steps) on 16 vCPUs (AMD EPYC), summing to 7.5 min.", "r²SCAN single point, 5 runs: from 20 s (2 atoms, 4,760 k-points) to 82 s (4 atoms, 2,380 k-points) on 4 vCPUs, summing to 3.3 min.", "r²SCAN single point, 4 runs (cell with vacuum): from 24 s (16 atoms, 140 k-points) to 94 s (32 atoms, 70 k-points) on 16 vCPUs, summing to 2.9 min.", "Together these used 3.3 vCPU-hours.", "These runs were for 5 cuts of its faces together."]}}